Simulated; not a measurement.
{"formula": "Y3Cu2Ga7", "space_group": "Cmmm", "property": "plasma frequency and Fermi velocity", "method": {"name": "r²SCAN", "program": "The DFT code and BoltzTraP2 26.3.1", "known_error": "In our tests on 28 metals, its plasma frequencies missed the measured ones by 13% in the median and were mostly too high, most of all in the magnets Fe and FeSn, at 1.7 and 2.6 times the measured."}, "notes": ["BoltzTraP2 interpolated the bands from 1169 irreducible k-points. The sums over the Fermi surface are at 300 K, without spin–orbit coupling. The plasma frequency is Drude's, unscreened. All electrons are taken to have one mean free path λ, which isn't calculated. Correlations that make electrons heavier are left out."], "caution": "The crystal's structure or ground state is in some doubt; see the notes after the results.", "values": {"plasma_frequency_eV": 4.6, "rms_fermi_velocity_1e5_m_per_s": 6.31, "resistivity_times_mean_free_path_1e-16_ohm_m2": 15.7, "lowest_plasma_frequency_eV": 2.6, "highest_plasma_frequency_eV": 5.53, "resistivity_times_mean_free_path_along_best_axis_1e-16_ohm_m2": 11.5, "resistivity_times_mean_free_path_along_worst_axis_1e-16_ohm_m2": 39.7}, "structure": {"cell": {"a": 4.132, "b": 26.047, "c": 4.139}, "sites": [["Y", "2a", 0, 0, 0], ["Y", "4j", 0, 0.3161, 0.5], ["Cu", "4i", 0, 0.1332, 0], ["Ga", "2c", 0.5, 0, 0.5], ["Ga", "4i", 0, 0.2242, 0], ["Ga", "4i", 0, 0.4151, 0], ["Ga", "4j", 0, 0.0849, 0.5]], "relaxed_in": "r²SCAN", "starting_structure": "a calculated one from the Alexandria database"}, "ground_state": {"method": "r²SCAN", "program": "dft", "energy_above_hull_meV_per_atom": 47, "magnetic_order": "none"}, "notes_on_the_results": {"notes": ["The plasma frequency is 5.53 eV along a, 5.12 along c and 2.60 along b, with a root mean square of 4.60. On their own k-mesh, these sums have 0.38 states per eV and atom at the Fermi level.", "The resistivity times λ is 11.5 × 10⁻¹⁶ Ω m² along a, 12.7 along c and 39.7 along b, with a harmonic mean of 15.7.", "The remaining notes are on the crystal's structure and ground state.", "Learned potentials relaxed some other structures of this formula and put them higher, and DFT didn't calculate them, so one may still be lower."]}, "run_times": {"this_property": ["r²SCAN single point with band energies, 7 runs (12 atoms, 200 k-points): from 13 s (bands at 96 k-points) to 38 s (bands at 1,169 k-points) on 16 vCPUs (AMD EPYC), summing to 2.7 min.", "BoltzTraP2, band interpolation and Boltzmann transport, 4 runs (12 atoms, 7 bands): from 5 s (96 irreducible k-points) to 11 s (1,169 irreducible k-points) on 4 vCPUs (Intel Xeon), summing to 28 s.", "Together these used 45 vCPU-minutes."]}}